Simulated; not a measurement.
{"formula": "TaV(PO4)3", "space_group": "R3c", "property": "Bader charges", "method": {"name": "r²SCAN+U (U = 1 eV on V), with Bader's analysis of the density", "program": "our DFT code", "known_error": "In our tests on over 100 crystals, our DFT code's and VASP's mean charges of an element differed by 0.01 e in the median, and by about 0.3 e at most, in perchlorates, where our DFT code's match a calculation with all the electrons."}, "notes": ["A Bader charge is not an oxidation state: in a salt it's usually smaller, and in an alloy it also counts how the atoms share the space.", "Our own script averages the atoms' charges, and gives any maximum of the density on a bond between two like atoms of a non-metal or metalloid to those atoms.", "The values leave out spin–orbit coupling.", "The remaining notes are on the crystal's structure and ground state.", "r²SCAN+U can choose the wrong magnetic order, or give one to a crystal that really has none.", "A U can give moments to a compound with one d electron that really has none, as it does the metal SrVO₃, and VO₂, whose ions really pair."], "caution": "The crystal's structure or ground state is in some doubt; see the notes after the results.", "structure": {"cell": {"a": 8.6, "c": 21.62}, "sites": [["Ta", "6a", 0, 0, -0.0014], ["V", "6a", 0, 0, 0.2181], ["P", "18b", 0.0561, 0.3777, 0.2775], ["O", "18b", 0.0201, 0.1931, 0.5531], ["O", "18b", 0.0357, 0.1933, 0.27], ["O", "18b", 0.1565, 0.4661, 0.6166], ["O", "18b", 0.1657, 0.467, 0.335]], "relaxed_in": "r²SCAN+U (U = 1 eV on V)", "starting_structure": "a guess, made by putting other elements into another crystal's structure, and relaxing or resizing it with learned potentials"}, "values": {"mean_charges_e": {"Ta": 3.18, "V": 2.38, "P": 3.92, "O": -1.44}, "mean_basin_volumes_Å3": {"Ta": 8.8, "V": 6.7, "P": 2.8, "O": 16.1}}, "ground_state": {"method": "r²SCAN+U", "program": "our DFT code", "energy_above_hull_meV_per_atom": 0, "magnetic_order": "ferromagnetic", "kind_of_order_is_decided_in_this_method": false}, "notes_on_the_results": {"notes": ["The basins leave out 6% of the cell, where the density is under 0.001 electrons per bohr³.", "The remaining notes are on the crystal's structure and ground state.", "The magnetic order is undecided, since the lowest states are too close to rank with confidence.", "The gap depends on the order: in r²SCAN+U and on the same k-points, another state, with opposed spins and no net moment, has a gap that is 0.15 eV wider."]}, "run_times": {"this_property": ["Our DFT code, r²SCAN+U single point with Bader charges (34 atoms, 108 k-points, spin-polarised): 69 s on 16 vCPUs (AMD EPYC)."]}}